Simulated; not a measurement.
{"formula": "Mg6Pt2Ga", "space_group": "Immm", "property": "relaxed structure and formation energy", "method": {"name": "r²SCAN", "program": "our DFT code", "known_error": "On alloys and other crystals with few anions or none in our tests, it missed measured formation enthalpies by 0.05 eV per atom and volumes by 1.5% on average. Its competing phases and elements may have used any of our builds. Put on one zero, their energies agreed within 0.13 meV per atom in nine of ten, but about one magnetic run in fifty ended in another state."}, "notes": ["The values with spin–orbit coupling rest on a further run, with no atom moved. All the others leave it out. In our tests on six compounds, our DFT code and VASP differed by 0.01 eV per atom on average in the coupling's effect on the formation energy.", "The hull is built from a list of measured and predicted phases of these elements, in the same method. Most of those were relaxed by a learned potential and then loosely by DFT, which in a few left the potential's cell as it was.", "In our tests the cohesive energies of 22 transition metals missed by 0.4 eV per atom on average, and a compound carries its elements' errors in proportion.", "The states at the Fermi level are averaged over about 0.1 eV.", "A label such as Mg1 counts that element's sites, in the structure's order.", "The formation energy is relative to hcp Mg, fcc Pt and α-Ga.", "Our list of phases has no other structure of this formula, so none was compared."], "structure": {"cell": {"a": 8.222, "b": 8.569, "c": 10.043}, "sites": [["Mg", "8l", 0, 0.1857, 0.1528], ["Mg", "8m", 0.3014, 0, 0.2504], ["Mg", "8n", 0.3108, 0.3009, 0], ["Pt", "4e", 0.1992, 0, 0], ["Pt", "4i", 0, 0, 0.3603], ["Ga", "2b", 0, 0.5, 0.5], ["Ga", "2d", 0.5, 0, 0.5]], "relaxed_in": "r²SCAN", "before_relaxation": {"source": "a guess, made by putting other elements into a known structure and scaling its cell", "space_group": "Immm", "cell": {"a": 8.372, "b": 8.786, "c": 9.681}, "sites": [["Mg", "8l", 0, 0.1856, 0.1639], ["Mg", "8m", 0.29, 0, 0.2496], ["Mg", "8n", 0.3125, 0.2909, 0], ["Pt", "4e", 0.176, 0, 0], ["Pt", "4i", 0, 0, 0.3769], ["Ga", "2b", 0, 0.5, 0.5], ["Ga", "2d", 0.5, 0, 0.5]]}}, "values": {"formation_energy_eV_per_atom": -0.515, "energy_above_hull_meV_per_atom": 80, "cohesive_energy_eV_per_atom": 3.23, "band_gap_eV": 0.0, "states_at_fermi_level_per_eV_per_atom": 0.41, "unenhanced_sommerfeld_coefficient_mJ_per_K2_per_mol_of_atoms": 0.96, "density_g_per_cm3": 5.69, "volume_Å3_per_atom": 19.66, "magnetic_order": "none", "formation_energy_with_spin_orbit_eV_per_atom": -0.5, "band_gap_with_spin_orbit_eV": 0.0, "states_at_fermi_level_with_spin_orbit_per_eV_per_atom": 0.42, "dimensions_of_bonding": 3, "is_polar": false, "nearest_neighbours_Å": {"Pt–Ga": 2.47, "Mg–Pt": 2.62, "Mg–Ga": 2.99}, "neighbours": {"Mg1": "3 Pt (1 at 2.62 and 2 at 2.75 Å), 8 Mg at 3.07 to 3.30 Å and 1 Ga at 3.10 Å", "Mg2": "2 Pt at 2.65 and 2.71 Å (96° apart), 2 Ga at 2.99 and 3.00 Å and 7 Mg at 3.10 to 3.30 Å", "Mg3": "3 Pt (2 at 2.70 and 1 at 2.74 Å), 2 Ga at 3.01 and 3.07 Å and 5 Mg (1 at 3.11, 2 at 3.14 and 2 at 3.17 Å)", "Pt1": "1 Ga at 2.47 Å and 8 Mg (2 at 2.65, 2 at 2.74 and 4 at 2.75 Å)", "Pt2": "8 Mg (2 at 2.62, 4 at 2.70 and 2 at 2.71 Å) and 1 Pt at 2.81 Å", "Ga1": "2 Pt at 2.47 Å (180° apart) and 8 Mg (4 at 3.00 and 4 at 3.01 Å)", "Ga2": "12 Mg (4 at 2.99, 4 at 3.07 and 4 at 3.10 Å) [icosahedron]"}, "lowest_mixture_of_other_formulas": [{"formula": "Mg3Pt", "space_group": "P6_3cm", "share_of_atoms": 0.571, "formation_energy_eV_per_atom": -0.62, "structure_is_from": "the Materials Project"}, {"formula": "Mg2PtGa", "space_group": "P6_3/mmc", "share_of_atoms": 0.318, "formation_energy_eV_per_atom": -0.709, "structure_is_from": "OQMD"}, {"formula": "Mg5Ga2", "space_group": "Ibam", "share_of_atoms": 0.111, "formation_energy_eV_per_atom": -0.142, "structure_is_from": "the Materials Project"}], "energy_above_that_mixture_meV_per_atom": 80}, "notes_on_the_results": {"notes": ["DFT reaches this structure both by itself and after a learned potential has taken the relaxation's first steps. No distortion of lower symmetry was looked for, except any that an order of spins or orbitals brings, so the crystal may be unstable against one.", "No moments survive from a start with parallel spins."]}, "run_times": {"relaxation_and_ground_state": ["The learned potential PET-MAD, first guess at the structure, which DFT may not use (18 atoms): 13 s on 4 vCPUs (Intel Xeon).", "Our DFT code, r²SCAN single point, 3 runs (18 atoms): from 21 s to 47 s (both of those: 3×3×3 k-mesh, spin-polarised) on 4 vCPUs, summing to 93 s.", "Our DFT code, r²SCAN single point, 2 runs (18 atoms): 10 s (96 k-points, spin-polarised, light settings) and 12 s (288 k-points) on 16 vCPUs (AMD EPYC).", "Our DFT code, r²SCAN relaxation, 2 runs (18 atoms, 5 steps): 6 s (45 k-points) and 13 s (5×5×5 k-mesh) on 16 vCPUs (AMD EPYC).", "Our DFT code, r²SCAN single point with band energies (18 atoms, 5×5×5 k-mesh, bands at 153 k-points): 15 s on 16 vCPUs (AMD EPYC).", "Our DFT code, r²SCAN single point with density of states (18 atoms, 4×4×4 k-mesh, 8×8×8 k-mesh for the density of states): 14 s on 16 vCPUs (Intel Xeon).", "Our DFT code, r²SCAN+SOC single point with density of states (18 atoms, 4×4×4 k-mesh, 8×8×8 k-mesh for the density of states): 47 s on 16 vCPUs (AMD EPYC).", "Together these used 38 vCPU-minutes."]}}